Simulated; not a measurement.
{"series": "Crystals of M(C6H10)(C5H5) (C6H10 is C=C(C)C(=C)C; C5H5 is c1cc[cH-]c1)", "what_changes": "the metal M, or the crystal's form", "about": "These values are gathered from the members' own records, and the series may have further members that aren't given here. A pair of members is compared in the methods that have both. The methods disagree on it if two put it in opposite orders, each by more than any stated margin, and it's otherwise too close to tell if one is within that margin. Signs are counted likewise. A percentage is null where the mean size is within the margin. Agreement between methods doesn't show that they're right.", "quantities": [{"quantity": "the static energy of sublimation, in kJ/mol", "methods_and_checks": ["Plane-wave PAW DFT in VASP 6.6.1, at 520 eV, without spin–orbit coupling. rev-vdW-DF2 relaxed the crystal, with its cell and in its starting symmetry unless a mode at Γ proved clearly unstable, and the free molecule. r²SCAN-D4, r²SCAN+rVV10 and, in all but the dearest crystals, PBE0-D4 are single points on those structures. The compound is taken to stay this crystal and to evaporate whole: melting, other crystal forms, the loss of a ligand and decomposition weren't calculated, so a value doesn't show that it can be sublimed. In a check against measurements, rev-vdW-DF2 met our marks for enthalpies and temperatures, but missed our mark for changes between like compounds. They're mostly halides, carbonyls, cyclopentadienyls and β-diketonates, with no amide or alkoxide. Some vibrations, single points and gases' shapes were redone after its first scores. On 69 measured crystals the enthalpy's mean error was 13% in rev-vdW-DF2, 13% in r²SCAN-D4, 19% in r²SCAN+rVV10 and 11% in PBE0-D4, with biases of +8%, +3%, +17% and +3%. Part of that is the measurements', as two of one compound differ by 13% on average, in the 39 that have several. In rev-vdW-DF2 the change between 92 like pairs was off by 14 kJ/mol (81% of its mean size), with the right sign in 40 of the 53 changes of 10 kJ/mol or more. On 29, the kelvins at which a measured pressure is reached were off by 8%, 12%, 8% and 12%, in that order of methods, and the pressures by a mean 1.0, 1.6, 1.0 and 1.7 powers of ten. For the 16 metal-organics, hypothetical packings included, log10 of the calculated pressure over the measured one averaged +1.2, +1.9, +0.1 and +2.4, and 9 M(acac)3's entropies of sublimation were 12 to 20% too high, which r²SCAN+rVV10's high enthalpies offset. Hypothetical packings were off by 24% in 25 enthalpies and 15% in 6 temperatures, in rev-vdW-DF2. The worst temperature, ZrBr4's, was off by -44%."], "members": [{"member": "Co(C6H10)(C5H5) in P2_1/c, COD 4348384", "note": "Free Co(C6H10)(C5H5) has 1 mode under 15 cm⁻¹ in size. Unless it's only a group's turning, such a mode swings too far in the harmonic model, and each may overstate the pressure two to four times.", "rev-vdW-DF2": 88.8, "r²SCAN-D4": 81.7, "r²SCAN+rVV10": 93.8, "PBE0-D4": 78.8}, {"member": "Rh(C6H10)(C5H5) in P2_1/c, hypothetical, packed as its analogue in COD 4348384", "rev-vdW-DF2": 90.1, "r²SCAN-D4": 85.1, "r²SCAN+rVV10": 94.9, "PBE0-D4": 84.7}, {"member": "Ir(C6H10)(C5H5) in P2_1/c, hypothetical, packed as its analogue in COD 4348384", "rev-vdW-DF2": 92.5, "r²SCAN-D4": 86.5, "r²SCAN+rVV10": 96.8, "PBE0-D4": 87.1}], "agreement": {"margin": 2.0, "all methods": {"on_each_member's_sign": {"agree": 3, "disagree": 0}, "on_each_pair's_order": {"agree": 1, "disagree": 0, "too_close_to_tell": 2}}, "r²SCAN-D4 against rev-vdW-DF2": {"on_each_member's_sign": {"agree": 3, "disagree": 0}, "on_each_pair's_order": {"agree": 1, "disagree": 0, "too_close_to_tell": 2}, "mean_difference": -6.03, "mean_absolute_difference_as_percent_of_the_mean_size": 6.7, "mean_absolute_difference_in_changes_between_members_as_percent_of_their_mean_size": 56.8}, "r²SCAN+rVV10 against rev-vdW-DF2": {"on_each_member's_sign": {"agree": 3, "disagree": 0}, "on_each_pair's_order": {"agree": 1, "disagree": 0, "too_close_to_tell": 2}, "mean_difference": 4.7, "mean_absolute_difference_as_percent_of_the_mean_size": 5.2, "mean_absolute_difference_in_changes_between_members_as_percent_of_their_mean_size": 18.9}, "PBE0-D4 against rev-vdW-DF2": {"on_each_member's_sign": {"agree": 3, "disagree": 0}, "on_each_pair's_order": {"agree": 2, "disagree": 0, "too_close_to_tell": 1}, "mean_difference": -6.93, "mean_absolute_difference_as_percent_of_the_mean_size": 7.7, "mean_absolute_difference_in_changes_between_members_as_percent_of_their_mean_size": 124.3}}}, {"quantity": "the temperature at which the crystal's vapour pressure is 133 Pa, in K", "methods_and_checks": ["Plane-wave PAW DFT in VASP 6.6.1, at 520 eV, without spin–orbit coupling. rev-vdW-DF2 relaxed the crystal, with its cell and in its starting symmetry unless a mode at Γ proved clearly unstable, and the free molecule. r²SCAN-D4, r²SCAN+rVV10 and, in all but the dearest crystals, PBE0-D4 are single points on those structures. The compound is taken to stay this crystal and to evaporate whole: melting, other crystal forms, the loss of a ligand and decomposition weren't calculated, so a value doesn't show that it can be sublimed. Every method shares rev-vdW-DF2's harmonic vibrations. The crystal has no thermal expansion or disorder, which overstates the entropy of sublimation and the pressure. The gas is ideal, with one conformer and any mirror image. Above its melting point the real pressure is the liquid's, which is lower. In a check against measurements, rev-vdW-DF2 met our marks for enthalpies and temperatures, but missed our mark for changes between like compounds. They're mostly halides, carbonyls, cyclopentadienyls and β-diketonates, with no amide or alkoxide. Some vibrations, single points and gases' shapes were redone after its first scores. On 69 measured crystals the enthalpy's mean error was 13% in rev-vdW-DF2, 13% in r²SCAN-D4, 19% in r²SCAN+rVV10 and 11% in PBE0-D4, with biases of +8%, +3%, +17% and +3%. Part of that is the measurements', as two of one compound differ by 13% on average, in the 39 that have several. In rev-vdW-DF2 the change between 92 like pairs was off by 14 kJ/mol (81% of its mean size), with the right sign in 40 of the 53 changes of 10 kJ/mol or more. On 29, the kelvins at which a measured pressure is reached were off by 8%, 12%, 8% and 12%, in that order of methods, and the pressures by a mean 1.0, 1.6, 1.0 and 1.7 powers of ten. For the 16 metal-organics, hypothetical packings included, log10 of the calculated pressure over the measured one averaged +1.2, +1.9, +0.1 and +2.4, and 9 M(acac)3's entropies of sublimation were 12 to 20% too high, which r²SCAN+rVV10's high enthalpies offset. Hypothetical packings were off by 24% in 25 enthalpies and 15% in 6 temperatures, in rev-vdW-DF2. The worst temperature, ZrBr4's, was off by -44%."], "members": [{"member": "Co(C6H10)(C5H5) in P2_1/c, COD 4348384", "note": "Free Co(C6H10)(C5H5) has 1 mode under 15 cm⁻¹ in size. Unless it's only a group's turning, such a mode swings too far in the harmonic model, and each may overstate the pressure two to four times.", "rev-vdW-DF2": 320.0, "r²SCAN-D4": 293.0, "r²SCAN+rVV10": 340.0, "PBE0-D4": 282.0}, {"member": "Ir(C6H10)(C5H5) in P2_1/c, hypothetical, packed as its analogue in COD 4348384", "rev-vdW-DF2": 340.0, "r²SCAN-D4": 317.0, "r²SCAN+rVV10": 357.0, "PBE0-D4": 319.0}], "agreement": {"margin": 5.0, "all methods": {"on_each_member's_sign": {"agree": 2, "disagree": 0}, "on_each_pair's_order": {"agree": 1, "disagree": 0}}, "r²SCAN-D4 against rev-vdW-DF2": {"on_each_member's_sign": {"agree": 2, "disagree": 0}, "on_each_pair's_order": {"agree": 1, "disagree": 0}, "mean_difference": -25.0, "mean_absolute_difference_as_percent_of_the_mean_size": 7.6, "mean_absolute_difference_in_changes_between_members_as_percent_of_their_mean_size": 20.0}, "r²SCAN+rVV10 against rev-vdW-DF2": {"on_each_member's_sign": {"agree": 2, "disagree": 0}, "on_each_pair's_order": {"agree": 1, "disagree": 0}, "mean_difference": 18.5, "mean_absolute_difference_as_percent_of_the_mean_size": 5.6, "mean_absolute_difference_in_changes_between_members_as_percent_of_their_mean_size": 15.0}, "PBE0-D4 against rev-vdW-DF2": {"on_each_member's_sign": {"agree": 2, "disagree": 0}, "on_each_pair's_order": {"agree": 1, "disagree": 0}, "mean_difference": -29.5, "mean_absolute_difference_as_percent_of_the_mean_size": 8.9, "mean_absolute_difference_in_changes_between_members_as_percent_of_their_mean_size": 85.0}}}]}